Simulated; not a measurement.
{"series": "Wet etching by peracetic acid, as an oxidant, with 3 further water molecules: Si(SiH₃)(OH)R–H", "what_changes": "the group R on the centre", "about": "These values are gathered from the members' own records, and the series may have further members that aren't given here. A pair of members is compared in the methods that have both. The methods disagree on it if two put it in opposite orders, each by more than any stated margin, and it's otherwise too close to tell if one is within that margin. Signs are counted likewise. A percentage is null where the mean size is within the margin. Agreement between methods doesn't show that they're right.", "quantities": [{"quantity": "the free-energy barrier at 25 °C, in kJ/mol, as the largest rise from the separate reactants, their complex or an intermediate", "methods_and_checks": ["Each cluster is a free molecule, whose name gives the bond that breaks after a dash, or as atoms 1 and 2 of its SMILES, and one step's rate isn't a film's etch rate. The functionals' values are def2-TZVPD single points by PySCF 2.15.1, in SMD water unless another continuum is named, on B3LYP-D4's structures, which a learned potential proposed, and with B3LYP-D4's vibrations. Any CCSD(T) is Psi4 1.11's DLPNO, with MP2's correction to the basis limit and ωB97M-V's solvation. The separate reactants are the cluster alone, and the etchant with its waters, each at 1 mol/L but for water, which is pure. Every method's barrier is along the path whose top is the lowest found by ωB97M-V, though it may start from a minimum beside that path, and every method's highest free energy is on that same path, which needn't be the lowest by the other methods. These calculations missed their check against measurements. ωB97M-V's barriers are 13 kJ/mol (17%) off on average for molecules in water, and order 49 of 53 clearly different pairs rightly, but its differences are about as far off as the measured ones are large. Against films' etch rates it's 27 kJ/mol (30%) off for Si, Ge and their compounds, and 44 (54%) too low for metals' oxides. It orders only 24 of 35 clear pairs of films rightly, and wrongly makes nitride faster than silica in dilute HF, and Ge slower than Si in H₂O₂.", "In our oxidations by peroxides, ωB97M-V is on average 14 kJ/mol (about 12% of the barrier) above CCSD(T) at 100 highest saddles whose O–O is over 1.7 Å, by up to 49, but on average level with it at 292 shorter ones. So a barrier with a long O–O is probably too high, and its choice between two mechanisms with unlike O–O lengths is unreliable.", "The products' complex is the lowest oxidised form that was found, which may lie further steps beyond the last saddle."]}, {"quantity": "the path's highest free energy above the separate reactants at 25 °C, in kJ/mol", "methods_and_checks": ["Each cluster is a free molecule, whose name gives the bond that breaks after a dash, or as atoms 1 and 2 of its SMILES, and one step's rate isn't a film's etch rate. The functionals' values are def2-TZVPD single points by PySCF 2.15.1, in SMD water unless another continuum is named, on B3LYP-D4's structures, which a learned potential proposed, and with B3LYP-D4's vibrations. Any CCSD(T) is Psi4 1.11's DLPNO, with MP2's correction to the basis limit and ωB97M-V's solvation. The separate reactants are the cluster alone, and the etchant with its waters, each at 1 mol/L but for water, which is pure. Every method's barrier is along the path whose top is the lowest found by ωB97M-V, though it may start from a minimum beside that path, and every method's highest free energy is on that same path, which needn't be the lowest by the other methods. These calculations missed their check against measurements. ωB97M-V's barriers are 13 kJ/mol (17%) off on average for molecules in water, and order 49 of 53 clearly different pairs rightly, but its differences are about as far off as the measured ones are large. Against films' etch rates it's 27 kJ/mol (30%) off for Si, Ge and their compounds, and 44 (54%) too low for metals' oxides. It orders only 24 of 35 clear pairs of films rightly, and wrongly makes nitride faster than silica in dilute HF, and Ge slower than Si in H₂O₂.", "In our oxidations by peroxides, ωB97M-V is on average 14 kJ/mol (about 12% of the barrier) above CCSD(T) at 100 highest saddles whose O–O is over 1.7 Å, by up to 49, but on average level with it at 292 shorter ones. So a barrier with a long O–O is probably too high, and its choice between two mechanisms with unlike O–O lengths is unreliable.", "The products' complex is the lowest oxidised form that was found, which may lie further steps beyond the last saddle."], "members": [{"member": "Si(SiH₃)₂(OH)–H", "ωB97M-V": 97.9, "PBE0-D3(BJ)": 82.3, "LC-ωPBE-D3(BJ)": 113.4, "ωB97M-V in C-PCM": 106.1}, {"member": "Si(GeH₃)(SiH₃)(OH)–H", "ωB97M-V": 101.9, "PBE0-D3(BJ)": 86.1, "r²SCAN-D4": 61.7, "LC-ωPBE-D3(BJ)": 117.0, "ωB97M-V in C-PCM": 111.7}, {"member": "Si(SiH₃)(SnH₃)(OH)–H", "ωB97M-V": 99.8, "PBE0-D3(BJ)": 81.7, "r²SCAN-D4": 60.5, "LC-ωPBE-D3(BJ)": 115.3, "ωB97M-V in C-PCM": 109.2}, {"member": "Si(SiH₃)(CH₃)(OH)–H", "ωB97M-V": 108.8, "PBE0-D3(BJ)": 96.8, "LC-ωPBE-D3(BJ)": 126.1, "ωB97M-V in C-PCM": 115.0}, {"member": "Si(SiH₃)(NH₂)(OH)–H", "ωB97M-V": 46.7, "PBE0-D3(BJ)": 34.7, "r²SCAN-D4": 28.2, "LC-ωPBE-D3(BJ)": 62.4, "ωB97M-V in C-PCM": 51.4}, {"member": "Si(OSiH₃)(SiH₃)(OH)–H", "ωB97M-V": 96.3, "PBE0-D3(BJ)": 80.1, "r²SCAN-D4": 49.2, "LC-ωPBE-D3(BJ)": 110.6, "ωB97M-V in C-PCM": 101.0}, {"member": "Si(BH₃⁻)(SiH₃)(OH)–H", "ωB97M-V": 104.4, "PBE0-D3(BJ)": 80.7, "r²SCAN-D4": 45.9, "LC-ωPBE-D3(BJ)": 125.8, "ωB97M-V in C-PCM": 106.5}, {"member": "Si(SiH₃)(PH₂)(OH)–H", "ωB97M-V": 117.3, "PBE0-D3(BJ)": 94.6, "r²SCAN-D4": 60.2, "LC-ωPBE-D3(BJ)": 134.7, "ωB97M-V in C-PCM": 124.0}, {"member": "Si(AsH₂)(SiH₃)(OH)–H", "ωB97M-V": 116.1, "PBE0-D3(BJ)": 94.2, "r²SCAN-D4": 61.1, "LC-ωPBE-D3(BJ)": 131.5, "ωB97M-V in C-PCM": 126.8}]}, {"quantity": "the free energy of the whole reaction with the neutral reagent, between separate molecules with no explicit water at 25 °C, in kJ/mol", "methods_and_checks": ["Each cluster is a free molecule, whose name gives the bond that breaks after a dash, or as atoms 1 and 2 of its SMILES, and one step's rate isn't a film's etch rate. The functionals' values are def2-TZVPD single points by PySCF 2.15.1, in SMD water unless another continuum is named, on B3LYP-D4's structures, which a learned potential proposed, and with B3LYP-D4's vibrations. Any CCSD(T) is Psi4 1.11's DLPNO, with MP2's correction to the basis limit and ωB97M-V's solvation. The separate reactants are the cluster alone, and the etchant with its waters, each at 1 mol/L but for water, which is pure.", "Against eight measured equilibria, ωB97M-V's net reactions are 28 kJ/mol (109%) too favourable for the four in which HF replaces a borate's OH, and 6 (47%) off on average for the rest."], "members": [{"member": "Si(SiH₃)₂(OH)–H", "ωB97M-V": -434.4, "PBE0-D3(BJ)": -424.0, "r²SCAN-D4": -419.8, "LC-ωPBE-D3(BJ)": -435.6, "CCSD(T)": -442.3, "ωB97M-V in C-PCM": -430.1}, {"member": "Si(GeH₃)(SiH₃)(OH)–H", "ωB97M-V": -436.4, "PBE0-D3(BJ)": -425.9, "r²SCAN-D4": -421.8, "LC-ωPBE-D3(BJ)": -437.7, "CCSD(T)": -444.6, "ωB97M-V in C-PCM": -431.9}, {"member": "Si(SiH₃)(SnH₃)(OH)–H", "ωB97M-V": -435.0, "PBE0-D3(BJ)": -424.5, "r²SCAN-D4": -420.4, "LC-ωPBE-D3(BJ)": -436.2, "CCSD(T)": -442.7, "ωB97M-V in C-PCM": -430.7}, {"member": "Si(SiH₃)(CH₃)(OH)–H", "ωB97M-V": -445.0, "PBE0-D3(BJ)": -435.5, "r²SCAN-D4": -432.1, "LC-ωPBE-D3(BJ)": -446.2, "CCSD(T)": -453.0, "ωB97M-V in C-PCM": -440.3}, {"member": "Si(SiH₃)(NH₂)(OH)–H", "ωB97M-V": -447.1, "PBE0-D3(BJ)": -438.2, "r²SCAN-D4": -436.1, "LC-ωPBE-D3(BJ)": -447.9, "CCSD(T)": -455.9, "ωB97M-V in C-PCM": -442.8}, {"member": "Si(OSiH₃)(SiH₃)(OH)–H", "ωB97M-V": -453.1, "PBE0-D3(BJ)": -443.2, "r²SCAN-D4": -440.4, "LC-ωPBE-D3(BJ)": -453.7, "CCSD(T)": -461.8, "ωB97M-V in C-PCM": -449.3}, {"member": "Si(BH₃⁻)(SiH₃)(OH)–H", "ωB97M-V": -436.1, "PBE0-D3(BJ)": -426.0, "r²SCAN-D4": -421.8, "LC-ωPBE-D3(BJ)": -437.2, "CCSD(T)": -443.8, "ωB97M-V in C-PCM": -430.4}, {"member": "Si(SiH₃)(PH₂)(OH)–H", "ωB97M-V": -440.1, "PBE0-D3(BJ)": -430.6, "r²SCAN-D4": -427.0, "LC-ωPBE-D3(BJ)": -441.5, "CCSD(T)": -448.6, "ωB97M-V in C-PCM": -435.7}, {"member": "Si(AsH₂)(SiH₃)(OH)–H", "ωB97M-V": -439.5, "PBE0-D3(BJ)": -429.6, "r²SCAN-D4": -426.0, "LC-ωPBE-D3(BJ)": -441.0, "CCSD(T)": -447.4, "ωB97M-V in C-PCM": -435.3}], "agreement": {"margin": 4.0, "all methods": {"on_each_member's_sign": {"agree": 9, "disagree": 0}, "on_each_pair's_order": {"agree": 24, "disagree": 0, "too_close_to_tell": 12}}, "PBE0-D3(BJ) against ωB97M-V": {"on_each_member's_sign": {"agree": 9, "disagree": 0}, "on_each_pair's_order": {"agree": 24, "disagree": 0, "too_close_to_tell": 12}, "mean_difference": 9.91, "mean_absolute_difference_as_percent_of_the_mean_size": 2.2, "mean_absolute_difference_in_changes_between_members_as_percent_of_their_mean_size": 8.6}, "r²SCAN-D4 against ωB97M-V": {"on_each_member's_sign": {"agree": 9, "disagree": 0}, "on_each_pair's_order": {"agree": 24, "disagree": 0, "too_close_to_tell": 12}, "mean_difference": 13.5, "mean_absolute_difference_as_percent_of_the_mean_size": 3.1, "mean_absolute_difference_in_changes_between_members_as_percent_of_their_mean_size": 18.6}, "LC-ωPBE-D3(BJ) against ωB97M-V": {"on_each_member's_sign": {"agree": 9, "disagree": 0}, "on_each_pair's_order": {"agree": 24, "disagree": 0, "too_close_to_tell": 12}, "mean_difference": -1.14, "mean_absolute_difference_as_percent_of_the_mean_size": 0.3, "mean_absolute_difference_in_changes_between_members_as_percent_of_their_mean_size": 4.4}, "CCSD(T) against ωB97M-V": {"on_each_member's_sign": {"agree": 9, "disagree": 0}, "on_each_pair's_order": {"agree": 24, "disagree": 0, "too_close_to_tell": 12}, "mean_difference": -8.16, "mean_absolute_difference_as_percent_of_the_mean_size": 1.9, "mean_absolute_difference_in_changes_between_members_as_percent_of_their_mean_size": 6.7}, "ωB97M-V in C-PCM against ωB97M-V": {"on_each_member's_sign": {"agree": 9, "disagree": 0}, "on_each_pair's_order": {"agree": 24, "disagree": 0, "too_close_to_tell": 12}, "mean_difference": 4.47, "mean_absolute_difference_as_percent_of_the_mean_size": 1.0, "mean_absolute_difference_in_changes_between_members_as_percent_of_their_mean_size": 7.2}}}]}